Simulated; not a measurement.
{"formula": "Sc2Fe2GeSiB", "space_group": "Cm", "property": "magnetic ground state among collinear orders", "method": {"name": "r²SCAN", "program": "dft", "known_error": "On metals of V to Ni other than oxides and halides in our tests, it told rightly whether a magnet has a net moment or is an antiferromagnet in 82 of 96, made strong magnets' net moments 14% too large on average, and gave moments to 13 of 22 that have no magnetic order. Its competing phases and elements may have used any of our builds. Put on one zero, their energies agreed within 0.13 meV per atom in nine of ten, but about one magnetic run in fifty ended in another state."}, "notes": ["The moments are spins alone, and a site's is that within a sphere whose radius is about 0.4 of its atom's shortest bond.", "A label such as Fe1 counts that element's sites, in the structure's order.", "The polarisation is averaged over about 0.1 eV.", "Moments that are too large can reverse the polarisation's sign, as they do in iron.", "r²SCAN puts the magnetic metals Cr, Fe and Co too low in energy beside many of their compounds, so one that has been made can seem unstable, most of all where that element is among its competing phases.", "In our tests r²SCAN made most magnetic metals' net moments too large, a few by over half. A weak moment can be several times too large, and even a large one may not be real."], "caution": "Some of these results are doubtful; see the notes after them.", "values": {"magnetic_order": "ferrimagnetic", "kind_of_order_is_decided_in_this_method": true, "net_moment_μB_per_formula_unit": 0.11, "magnetisation_T": 0.012, "site_moments_μB": {"Fe1": -1.01, "Fe2": 1.1}, "spin_polarisation_at_fermi_level_percent": 13, "list_of_orders": [{"order": "the ground state's order (spins opposed in all of the Fe1–Fe2 pairs at 2.77 Å and all at 4.79 Å)", "energy_meV_per_magnetic_atom": -15.3}, {"order": "spins opposed in half of the Fe1–Fe2 pairs at 2.77 Å and none at 4.79 Å (0.6 μB on Fe)", "energy_meV_per_magnetic_atom": -2.8}, {"order": "no moments", "energy_meV_per_magnetic_atom": 0}]}, "structure": {"cell": {"a": 10.336, "b": 3.922, "c": 6.462, "beta": 129.16}, "sites": [["Sc", "2a", 0, 0, 0], ["Sc", "2a", 0.1175, 0, 0.5828], ["Fe", "2a", 0.3429, 0, 0.1766], ["Fe", "2a", 0.7661, 0, 0.3911], ["Ge", "2a", 0.4058, 0, 0.5948], ["Si", "2a", 0.7188, 0, 0.9986], ["B", "2a", 0.5553, 0, 0.2861]], "relaxed_in": "r²SCAN", "starting_structure": "a calculated one from the Open Quantum Materials Database"}, "ground_state": {"method": "r²SCAN", "program": "dft", "energy_above_hull_meV_per_atom": 166}, "notes_on_the_results": {"notes": ["By their coarse meshes of k-points, the list's energies can be several meV off.", "Spins are opposed in all of the Fe1–Fe2 pairs at 2.79 Å and in all at 3.66 Å.", "This is the lowest state found from 19 collinear starts. The list's distances and energies, per Fe, are from rougher runs with fewer k-points, on the structure relaxed from parallel spins. With the two compared states relaxed and with the full k-points, this state lies 21 meV per Fe below the state without moments."]}}